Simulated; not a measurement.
{"formula": "In2SnSiP4", "space_group": "Fmm2", "property": "lattice thermal conductivity", "of": {"temperature_K": 300}, "method": {"name": "the phonons' Boltzmann equation with three-phonon, four-phonon and isotope scattering but none by electrons, and wave-like tunnelling between branches, on forces from r²SCAN", "program": "The DFT code, phono3py 4.13 and FourPhonon 1.3, with our own scripts for the force constants", "known_error": "In our test on six metals, against the lattice's part in published calculations that have the electrons' scattering, three came within 15% and three were about 2 to 4 times too high, and four carbides and nitrides that we checked for their high values were 4 to 9 times too high."}, "notes": ["Sn and Si are ordered here on sites with like surroundings, over which a real sample may mix them at random. The conductivity is the ordered model's. Scattering by disorder is left out, so the disordered alloy's may be several times lower, above all where it mixes unlike masses.", "The conductivity is a mean over directions, for the perfect lattice as it is at 0 K, whether or not that survives to this temperature.", "The force constants were fitted to the forces in 178 randomly displaced supercells, without the long-range forces of Born charges, which need a gap.", "In r²SCAN the crystal has no gap, or one of under 0.1 eV. Heat that electrons carry, which is most of a good metal's, is left out, and so is their scattering of phonons. In our test, InAs, InSb and black phosphorus, whose calculated gaps are under 0.1 eV, came within 13% of their measured conductivities. Cu, TiC and θ-TaN came within 15% of the lattice's part in published calculations that have that scattering, but W was 4 times as high. Al was about 2 to 3.5 times as high as published even without it. TiN, HfN, TaC and NbC, which were checked for their high values, were 4 to 9 times as high as published lattice parts.", "The strongest bonds set the cubic forces' share, which says little of a loosely held atom.", "The carriers' medians are weighted by the heat that each mode carries, and that of the free path needn't be the product of the other two. These medians follow whichever modes still carry the heat, so more scattering can raise them.", "Branches are counted from the lowest at each wavevector.", "The phonons' mesh has 1,372 wavevectors, and a listed mode's share of the heat is that of all its equivalent wavevectors together. The modes nearest Γ also stand for the longer waves that the mesh misses, so their shares, and those of the lowest frequencies, depend on the mesh.", "Tunnelling between branches is in the conductivity, and is left out of the shares of the heat and of the medians.", "The grains' walls are taken to scatter every phonon. The values by axis within one grain include tunnelling.", "An element's sites are numbered in the order in which the structure lists them.", "The heat capacity and the diffusivity too are the vibrations' alone.", "The supercells' electrons are smeared by 0.2 eV, which weakens any anomaly that comes from the Fermi surface.", "Wavevectors q are in the reciprocal axes of the conventional cell.", "The values leave out spin–orbit coupling.", "The remaining notes are on the crystal's structure and ground state.", "r²SCAN puts grey tin, the reference for Sn, about 0.1 eV per atom too far below white tin, the metal (against the real difference in Mehl et al., arXiv:2010.07168). So a metal's formation energy can be about 0.1 eV too high for each Sn atom, as our fit to measured intermetallics also finds, with a wide scatter. That changes its energy above the hull only where elemental Sn is a competing phase."], "caution": "Some of these results are doubtful; see the notes after them.", "values": {"conductivity_W_per_m_K": 8.2, "conductivity_by_axis_W_per_m_K": {"a": 9.1, "b": 8.7, "c": 6.9}, "isotopically_pure_conductivity_W_per_m_K": 8.4, "conductivity_in_100_nm_grains_W_per_m_K": 3.7, "conductivity_by_axis_within_one_100_nm_grain_W_per_m_K": {"a": 4.1, "b": 3.8, "c": 3.3}, "frequency_below_which_heat_is_carried_in_100_nm_grains_cm-1": {"50%": 52, "90%": 100}, "percent_of_heat_by_the_lowest_three_branches_in_100_nm_grains": 65, "lattice_thermal_diffusivity_mm2_per_s": 5.3, "isochoric_heat_capacity_MJ_per_m3_K": 1.56, "heat_carriers": {"median_free_path_nm": 130, "median_speed_km_per_s": 2.4, "median_lifetime_ps": 56, "percent_of_heat_capacity_that_carries_half_the_heat": 0.69}, "frequency_below_which_heat_is_carried_cm-1": {"50%": 38, "90%": 80}, "percent_of_heat_by_frequency_cm-1": {"0 to 20": 15, "20 to 30": 14, "30 to 40": 23, "40 to 50": 16, "50 to 60": 11, "60 to 70": 7, "70 to 80": 4, "80 to 90": 3, "90 to 100": 3, "over 100": 5}, "percent_of_heat_by_branch": {"1": 32, "2": 24, "3": 24, "4": 6, "5": 4, "6": 2, "7 to 24": 8}, "modes_that_carry_the_most_heat": [{"branch": 3, "at": "q = (1/7, 0, 0)", "equivalent_wavevectors": 2, "frequency_cm-1": 28, "speed_km_per_s": 4.4, "lifetime_ps": 190, "percent_of_heat": 3.1}, {"branch": 3, "at": "q = (1/7, 1/7, 1/7)", "equivalent_wavevectors": 8, "frequency_cm-1": 45, "speed_km_per_s": 4.7, "lifetime_ps": 58, "percent_of_heat": 2.8}, {"branch": 3, "at": "q = (1/7, 1/7, 0)", "equivalent_wavevectors": 4, "frequency_cm-1": 38, "speed_km_per_s": 4.7, "lifetime_ps": 94, "percent_of_heat": 2.8}, {"branch": 3, "at": "q = (0, 0, 1/7)", "equivalent_wavevectors": 2, "frequency_cm-1": 17, "speed_km_per_s": 3.8, "lifetime_ps": 300, "percent_of_heat": 2.5}, {"branch": 3, "at": "q = (0, 1/7, 1/7)", "equivalent_wavevectors": 4, "frequency_cm-1": 38, "speed_km_per_s": 5.4, "lifetime_ps": 66, "percent_of_heat": 2.3}, {"branch": 3, "at": "q = (1/7, 0, 1/7)", "equivalent_wavevectors": 4, "frequency_cm-1": 35, "speed_km_per_s": 4.4, "lifetime_ps": 84, "percent_of_heat": 2.1}, {"branch": 1, "at": "q = (1/7, 1/7, 1/7)", "equivalent_wavevectors": 8, "frequency_cm-1": 21, "speed_km_per_s": 2.6, "lifetime_ps": 140, "percent_of_heat": 2.1}, {"branch": 3, "at": "q = (0, 1/7, 0)", "equivalent_wavevectors": 2, "frequency_cm-1": 30, "speed_km_per_s": 5.6, "lifetime_ps": 94, "percent_of_heat": 2.0}], "heat_capacity_weighted_anharmonic_linewidth_percent_of_frequency": 1.1, "cubic_forces_at_classical_thermal_displacements_percent_of_harmonic": 19, "four_phonon_percent_of_heat_carrying_phonons_scattering": 8, "tunnelling_percent_of_conductivity": 1}, "structure": {"cell": {"a": 7.912, "b": 9.276, "c": 10.29}, "sites": [["In", "8b", 0.25, 0.25, 0], ["Sn", "4a", 0, 0, 0.2132], ["Si", "4a", 0, 0, 0.7509], ["P", "8c", 0, 0.2145, 0.6532], ["P", "8d", 0.235, 0, 0.8783]], "relaxed_in": "r²SCAN", "starting_structure": "a calculated one from the Alexandria database"}, "ground_state": {"method": "r²SCAN", "program": "dft", "energy_above_hull_meV_per_atom": 93, "magnetic_order": "none"}, "notes_on_the_results": {"notes": ["The conductivity would be 9% higher without four-phonon scattering, and 1% lower in the relaxation-time approximation.", "Our own correction for the longest sound waves, which phono3py's mesh samples poorly, gives 14% of the conductivity.", "By the fitted force constants, the lowest optical mode at Γ is 58 cm⁻¹, moving the atoms mostly along a, with 51% of its kinetic energy on Sn, 34% on In and 15% on P (11% on P2); and the lowest mode of the waves that double the cell, at the zone-boundary point q = (1, 0, 0), is 21 cm⁻¹, moving the atoms mostly along c, with 66% of its kinetic energy on In and 22% on P (15% on P1). Under 40 cm⁻¹ the fit can be off by tens of cm⁻¹, and can hide a weak instability. A mode can be low because its atoms are heavy, so these shares needn't show which atom is held most loosely. But a separate calculation by frozen waves gave 9 cm⁻¹ for the lowest mode of the waves that double the cell. So at least one of the two calculations is off there, and the conductivity may be too.", "In its harmonic spectrum, by frozen waves, a mode at Γ or on the zone's boundary is too soft, beside the calculation's noise, to be sure of its frequency or that it's real."]}, "run_times": {"this_property": ["Drawing of randomly displaced supercells: 1 s on 4 vCPUs (Intel Xeon).", "r²SCAN single point, 182 runs: from 5 s (24 atoms, 36 k-points) to 63 s (40 atoms, 72 k-points) on 16 vCPUs, summing to 42 min.", "phono3py and FourPhonon, phonon Boltzmann transport with three-phonon scattering and randomly sampled four-phonon processes, after a fit of force constants to given forces (8 atoms, 1,372 three-phonon q-points): 3.7 min on 16 vCPUs (Intel Xeon).", "Together these used 12 vCPU-hours."]}}